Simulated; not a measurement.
{"property": "binding energies and charge levels of a defect pair", "host": "silicon", "formula": "Si", "space_group": "Fd-3m", "defect": "Au on a site of Si next to P on a site of Si", "symbol": "Au_Si–P_Si", "method": "The defects' values and the gaps are calculated by DFT, and not measured. The main ones are the hybrid HSE06's, with r²SCAN's beside them where those were obtained. The program is the DFT code, a plane-wave PAW code, at 420 eV, with one mean-value k-point in each supercell. In every functional the cell is held at r²SCAN's lattice, and the host's sites and the distances between them are r²SCAN's. At each charge r²SCAN relaxed many starts in the small cell (sites, bonds made or broken, spins and random moves), and the best of those in the main cell. HSE06 then relaxed the best few at the charges that might be stable, with further starts where a carrier might settle on one atom. In the main cell the lowest states' energies add r²SCAN's change from that k-point to a 2×2×2 mesh. Charged cells have Kumagai and Oba's correction (Phys. Rev. B 89, 195205), by our own code, with the static permittivity. Band edges are the perfect crystal's in the same functional, a hybrid's from a coarse mesh plus r²SCAN's change to a fine one, and they aren't shifted to the measured gap. As a check of the size, r²SCAN's lowest structures were relaxed again in the large cell. There is no spin–orbit coupling, dispersion term or vibrational energy. Each run's spin is collinear and fixed. Open shells with no net spin were tried only on dangling bonds in a covalent crystal, or where some moments had turned over by themselves. Holes on separate anions were mostly tried only with parallel spins, so their net spin is undecided.", "known_error": "Against 60 measured levels of pairs, most of them in Si and none a deep one in an oxide, this method's HSE06 missed by 0.09 eV on average and by at most 0.42, so close levels or spins may be in the wrong order, and 14 of the 60 came out metastable or at or beyond a band's edge. Against 18 measured binding energies HSE06 missed by 0.21 eV on average and by at most 0.74, nearly always binding too strongly. Other functionals' values weren't checked against measurements. Levels in wide-gap oxides and nitrides are probably less sure, since they move with the share of exact exchange. The large cell moved about 95% of r²SCAN's levels and bindings by 0.09 eV or less, though it tends to move a layered host's further. Searching 61 defects again, with three times the random moves, found a lower state in HSE06 for 5 of them, by 0.2 to 0.5 eV, and at 7 of 183 stable charges.", "definitions": "The two parts are nearest neighbours of their kinds of site, and an interstitial lies beside its partner or on an atom beside it. A binding energy is the separate parts' energy less the pair's, so it's positive where they attract. At a fixed charge the parts share it in the cheapest way that their counted states allow, which may leave a hole (h⁺) or an electron (e⁻) to the crystal. At a given Fermi level each has its own stable charge, and electrons come and go at that level. A neutral defect is the lowest of its neutral state and its charged ones with their carriers given to the crystal, at the band's edge or self-trapped. Each charge has the lowest sites, shape and spin that were found for it, so a level may join states on unlike sites. Levels are thermodynamic. Stable charges, structures and unlabelled values are HSE06's. A level at or just beyond an edge is of a localised state, and may lie inside the real gap, above all where HSE06's is too narrow. Another functional's values are for the same charges, from its own valence band, and may lie outside its own gap. They're left out where no such state was obtained in it, or its lowest isn't counted. A state isn't counted if a carrier has over 30% of its weight spread on the far half of the atoms, so shallow, hydrogen-like levels are missing, and such a donor or acceptor shows as charged across the gap. Nor is one in which the host breaks down at an extreme charge, by joining its anions with more holes than the parts bring or by further atoms leaving their sites, though most that have a milder charge's shape do count, as do most pairs with v_O at +2. Such states weren't searched in full. A state's energy is its cell's less the perfect cell's, with its electrons exchanged at the valence band's top and no reservoir for its atoms. Its nearest atoms are in Å from its middle. An atom's moment is the spin in its share of the cell, which can be a neighbour's dangling bond's. A small v is a vacancy.", "notes_with_values_in_HSE06_unless_they_name_another_method": ["Some of these results are doubtful; see the notes after them."], "band_gap_eV": {"HSE06": 1.14, "r2SCAN": 0.77}, "binding_energies": {"at_fixed_charge": [{"reaction": "Au_Si(0) + P_Si(+1) → Au_Si–P_Si(+1)", "binding_eV": {"HSE06": 0.54, "r2SCAN": 0.54, "r2SCAN_in_the_large_cell": 0.59}}, {"reaction": "Au_Si(-1) + P_Si(+1) → Au_Si–P_Si(0)", "binding_eV": {"HSE06": 0.94, "r2SCAN": 0.92, "r2SCAN_in_the_large_cell": 0.92}}, {"reaction": "Au_Si(-1) + P_Si(+1) + e⁻ → Au_Si–P_Si(-1)", "binding_eV": {"HSE06": 1.27}}], "by_fermi_level_in_HSE06": [{"fermi_level": "the valence band's top", "reaction": "Au_Si(+1) + P_Si(+1) + e⁻ → Au_Si–P_Si(+1)", "binding_eV": {"HSE06": 0.36}}, {"fermi_level": "mid-gap", "reaction": "Au_Si(0) + P_Si(+1) + e⁻ → Au_Si–P_Si(0)", "binding_eV": {"HSE06": 0.83}}, {"fermi_level": "the conduction band's bottom", "reaction": "Au_Si(-1) + P_Si(+1) + e⁻ → Au_Si–P_Si(-1)", "binding_eV": {"HSE06": 1.27}}], "between_neutral_defects_in_HSE06": {"binding_eV": {"HSE06": 1.41}, "with_their_carriers_in_the_crystal": ["P_Si(+1)"]}}, "stable_charges_in_HSE06": [1, 0, -1], "charge_transition_levels": [{"transition": "(+1/0)", "above_valence_band_eV": {"HSE06": 0.28, "r2SCAN": 0.14, "r2SCAN_in_the_large_cell": 0.17}, "below_conduction_band_in_HSE06_eV": 0.86}, {"transition": "(0/-1)", "above_valence_band_eV": {"HSE06": 0.82, "r2SCAN": 0.62, "r2SCAN_in_the_large_cell": 0.63}, "below_conduction_band_in_HSE06_eV": 0.33}], "levels_at_or_just_beyond_an_edge_in_HSE06": [{"transition": "(+2/+1)", "above_valence_band_eV": {"HSE06": -0.04, "r2SCAN": -0.17, "r2SCAN_in_the_large_cell": -0.17}, "below_conduction_band_in_HSE06_eV": 1.18}, {"transition": "(-1/-2)", "above_valence_band_eV": {"HSE06": 1.21, "r2SCAN": 0.99, "r2SCAN_in_the_large_cell": 0.98}, "below_conduction_band_in_HSE06_eV": -0.07}], "parts_alone": {"Au_Si": {"stable_charges_in_HSE06": [1, 0, -1], "charge_transition_levels": [{"transition": "(+1/0)", "above_valence_band_eV": {"HSE06": 0.19, "r2SCAN": 0.08, "r2SCAN_in_the_large_cell": 0.1}, "below_conduction_band_in_HSE06_eV": 0.96}, {"transition": "(0/-1)", "above_valence_band_eV": {"HSE06": 0.68, "r2SCAN": 0.52, "r2SCAN_in_the_large_cell": 0.51}, "below_conduction_band_in_HSE06_eV": 0.46}], "levels_at_or_just_beyond_an_edge_in_HSE06": [{"transition": "(+2/+1)", "above_valence_band_eV": {"HSE06": -0.08, "r2SCAN": -0.15, "r2SCAN_in_the_large_cell": -0.1}, "below_conduction_band_in_HSE06_eV": 1.23}, {"transition": "(-1/-2)", "above_valence_band_eV": {"HSE06": 1.18, "r2SCAN": 0.94, "r2SCAN_in_the_large_cell": 0.93}, "below_conduction_band_in_HSE06_eV": -0.04}]}, "P_Si": {"stable_charges_in_HSE06": [1], "charge_transition_levels": []}}, "states": [{"method": "HSE06, with r²SCAN's change to the finer mesh in its energy", "charge": 2, "stable_for_fermi_levels_eV": null, "net_spin_μB": 0, "structure": "One Au lies on a 4-fold site of Si, with 1 P at 2.41 Å and 3 Si at 2.44 to 2.49 Å. One P lies on a 4-fold site of Si, with 3 Si at 2.29 to 2.31 Å and 1 Au at 2.41 Å. Those two atoms are 2.41 Å apart.", "energy_eV": {"HSE06": -12634.919}, "of_which_Kumagai_Oba_correction_eV": 0.456}, {"method": "HSE06, with r²SCAN's change to the finer mesh in its energy", "charge": 1, "stable_for_fermi_levels_eV": [0.0, 0.28], "net_spin_μB": 1, "structure": "One Au lies on a 4-fold site of Si, with 1 P at 2.42 Å and 3 Si at 2.44 Å. One P lies on a 4-fold site of Si, with 3 Si at 2.30 Å and 1 Au at 2.42 Å. Those two atoms are 2.42 Å apart. Its largest moments, in μB, are 0.22 on Si, 0.18 on Au and 0.15 on Si.", "energy_eV": {"HSE06": -12634.957}, "of_which_Kumagai_Oba_correction_eV": 0.137, "nearest_atoms": ["Au 0.69 0.71 -0.70", "P -0.69 -0.71 0.70", "Si -1.98 0.69 1.98", "Si 0.72 -1.99 1.98", "Si -1.98 -1.99 -0.71", "Si 2.26 2.11 0.54", "Si -0.56 2.13 -2.24", "Si 2.21 -0.51 -2.17"]}, {"method": "HSE06, with r²SCAN's change to the finer mesh in its energy", "charge": 0, "stable_for_fermi_levels_eV": [0.28, 0.82], "net_spin_μB": 2, "structure": "One Au lies on a 4-fold site of Si, with 1 P at 2.41 Å and 3 Si at 2.42 Å. One P lies on a 4-fold site of Si, with 3 Si at 2.29 Å and 1 Au at 2.41 Å. Those two atoms are 2.41 Å apart. Its largest moments, in μB, are 0.38 on Au, 0.26 on Si, 0.26 on Si and 0.26 on Si.", "energy_eV": {"HSE06": -12634.674}, "of_which_Kumagai_Oba_correction_eV": 0, "nearest_atoms": ["Au 0.70 0.70 -0.70", "P -0.70 -0.70 0.70", "Si -1.98 -1.98 -0.70", "Si -1.98 0.70 1.98", "Si 0.70 -1.98 1.98", "Si -0.56 2.16 -2.16", "Si 2.16 -0.56 -2.16", "Si 2.16 2.16 0.56"], "next_state_found": {"method": "HSE06, with r²SCAN's change to the finer mesh in its energy", "higher_by_eV": {"HSE06": 0.06}, "net_spin_μB": 0, "structure": "One Au lies on a 4-fold site of Si, with 3 Si at 2.39 to 2.41 Å and 1 P at 2.43 Å. One P lies on a 4-fold site of Si, with 3 Si at 2.29 to 2.30 Å and 1 Au at 2.43 Å. Those two atoms are 2.43 Å apart."}}, {"method": "HSE06, with r²SCAN's change to the finer mesh in its energy", "charge": -1, "stable_for_fermi_levels_eV": [0.82, 1.14], "net_spin_μB": 1, "structure": "One P lies on a 4-fold site of Si, with 3 Si at 2.28 to 2.29 Å and 1 Au at 2.41 Å. One Au lies on a 4-fold site of Si, with 3 Si at 2.38 to 2.39 Å and 1 P at 2.41 Å. Those two atoms are 2.41 Å apart. Its largest moments, in μB, are 0.20 on Au, 0.18 on Si and 0.17 on Si.", "energy_eV": {"HSE06": -12633.858}, "of_which_Kumagai_Oba_correction_eV": 0.052, "nearest_atoms": ["P 0.71 0.71 0.67", "Au -0.71 -0.71 -0.67", "Si 2.00 2.00 -0.70", "Si 1.99 -0.67 1.97", "Si -0.67 1.99 1.97", "Si -2.12 -2.11 0.62", "Si 0.58 -2.04 -2.19", "Si -2.05 0.58 -2.18"]}, {"method": "HSE06, with r²SCAN's change to the finer mesh in its energy", "charge": -2, "stable_for_fermi_levels_eV": null, "net_spin_μB": 0, "structure": "One Au lies on a 4-fold site of Si, with 3 Si at 2.37 Å and 1 P at 2.39 Å. One P lies on a 4-fold site of Si, with 3 Si at 2.28 Å and 1 Au at 2.39 Å. Those two atoms are 2.39 Å apart.", "energy_eV": {"HSE06": -12632.644}, "of_which_Kumagai_Oba_correction_eV": 0.3}], "search": {"charges_tried": [-4, -3, -2, -1, 0, 1, 2, 3, 4], "r2SCAN_relaxations_in_the_small_cell": 367, "r2SCAN_relaxations_in_the_main_cell": 17, "HSE06_relaxations": 6}, "host_crystal": {"lattice": "relaxed in r²SCAN", "primitive_cell_Å": ["0.0000 2.7221 -2.7221", "-2.7221 -2.7221 0.0000", "0.0000 2.7221 2.7221"], "atoms_Å": ["Si -2.0415 0.6805 -2.0416", "Si -0.6805 2.0416 2.0416"], "static_permittivity_in_r2SCAN_xx_yy_zz": [11.7, 11.7, 11.7], "supercells": {"small": {"atoms": 64, "nearest_image_Å": 10.9}, "main": {"atoms": 216, "nearest_image_Å": 16.3, "matrix": [[-3, -6, -3], [-3, 0, 3], [-3, 0, -3]], "k_point": [0.23, -0.23, -0.25]}, "large": {"atoms": 512, "nearest_image_Å": 21.8}}}, "notes_on_the_results": {"notes_with_values_in_HSE06_unless_they_name_another_method": ["Au_Si–P_Si(0) has another spin within 0.1 eV, so its spin is undecided.", "Au_Si(+1) has another spin within 0.1 eV, so its spin is undecided.", "Au_Si(0) has another spin within 0.1 eV, so its spin is undecided.", "Au_Si(-1) has another spin within 0.1 eV, so its spin is undecided."]}, "run_times": ["search of many r²SCAN relaxations, four at a time, in the small cell, 14 runs (64 atoms): 499 to 1,202 s each on 16 vCPUs (AMD EPYC).", "r²SCAN relaxation, in the main cell, 21 runs: 70 to 302 s each on 8 vCPUs (AMD EPYC, Intel Xeon).", "HSE06 band edges, in the primitive cell (2 atoms): 7 s on 32 vCPUs (AMD EPYC).", "r²SCAN band edges, in the primitive cell, 2 runs (2 atoms): 6 to 14 s each on 32 vCPUs (AMD EPYC).", "HSE06 relaxation, in the main cell, 7 runs: 7 to 18 s each on one H100.", "r²SCAN single point, in the main cell on 2×2×2 k-points, 16 runs: 87 to 394 s each on 16 vCPUs (AMD EPYC, Intel Xeon).", "r²SCAN single point, in the main cell, 6 runs: 67 to 150 s each on 8 vCPUs (AMD EPYC, Intel Xeon).", "r²SCAN relaxation, in the large cell: 113 s on 32 vCPUs (AMD EPYC).", "r²SCAN relaxation, in the large cell, 5 runs: 10 to 19 s each on one H100."]}